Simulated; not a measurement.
{"formula": "V4WMo4", "space_group": "I4/mmm", "property": "plasma frequency and Fermi velocity", "method": {"name": "r²SCAN", "program": "The DFT code and BoltzTraP2 26.3.1", "known_error": "In our tests on 28 metals, its plasma frequencies missed the measured ones by 13% in the median and were mostly too high, most of all in the magnets Fe and FeSn, at 1.7 and 2.6 times the measured."}, "notes": ["BoltzTraP2 interpolated the bands from 2556 irreducible k-points. The sums over the Fermi surface are at 300 K, without spin–orbit coupling. The plasma frequency is Drude's, unscreened. All electrons are taken to have one mean free path λ, which isn't calculated. Correlations that make electrons heavier are left out."], "structure": {"cell": {"a": 9.211, "c": 3.073}, "sites": [["V", "8h", 0.3337, 0.3337, 0], ["W", "2a", 0, 0, 0], ["Mo", "8i", 0.3301, 0, 0]], "relaxed_in": "r²SCAN", "starting_structure": "a calculated one from the Alexandria database"}, "values": {"plasma_frequency_eV": 6.67, "rms_fermi_velocity_1e5_m_per_s": 6.18, "resistivity_times_mean_free_path_1e-16_ohm_m2": 7.29, "lowest_plasma_frequency_eV": 6.3, "highest_plasma_frequency_eV": 7.36, "resistivity_times_mean_free_path_along_best_axis_1e-16_ohm_m2": 6.19, "resistivity_times_mean_free_path_along_worst_axis_1e-16_ohm_m2": 8.0}, "ground_state": {"method": "r²SCAN", "program": "dft", "energy_above_hull_meV_per_atom": 14, "magnetic_order": "none"}, "notes_on_the_results": {"notes": ["The plasma frequency is 6.30 eV in the ab plane and 7.36 along c, with a root mean square of 6.67. On their own k-mesh, these sums have 0.65 states per eV and atom at the Fermi level.", "The resistivity times λ is 8.00 × 10⁻¹⁶ Ω m² in the ab plane and 6.19 along c, with a harmonic mean of 7.29."]}, "run_times": {"this_property": ["r²SCAN single point with band energies (9 atoms, 375 k-points, bands at 78 k-points): 17 s on 4 vCPUs (AMD EPYC).", "r²SCAN single point with band energies, 9 runs (9 atoms, 375 k-points): from 8 s (bands at 165 k-points) to 21 s (bands at 1,278 k-points) on 16 vCPUs (AMD EPYC), summing to 2.0 min.", "BoltzTraP2, band interpolation and Boltzmann transport, 5 runs (9 atoms, 13 bands): from 10 s (78 irreducible k-points) to 51 s (2,556 irreducible k-points) on 4 vCPUs (Intel Xeon), summing to 1.7 min.", "Together these used 41 vCPU-minutes."]}}